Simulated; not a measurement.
{"formula": "LaMnZr2N4", "space_group": "Cmcm", "property": "Bader charges", "method": {"name": "r²SCAN, with Bader's analysis of the density", "program": "our DFT code", "known_error": "In our tests on over 100 crystals, our DFT code's and VASP's mean charges of an element differed by 0.01 e in the median, and by about 0.3 e at most, in perchlorates, where our DFT code's match a calculation with all the electrons."}, "notes": ["Sites are numbered by element in the order of the structure's list, and are given only where an element's atoms differ by 0.05 e or more.", "A Bader charge is not an oxidation state: in a salt it's usually smaller, and in an alloy it also counts how the atoms share the space.", "Our own script averages the atoms' charges, and gives any maximum of the density on a bond between two like atoms of a non-metal or metalloid to those atoms.", "Electrons between the atoms, as in an electride, count as an atom's unless the density has a maximum there.", "The remaining notes are on the crystal's structure and ground state.", "r²SCAN can give a metal moments that are too large, or that the real one lacks, and can choose the wrong order."], "caution": "The crystal's structure or ground state is in some doubt; see the notes after the results.", "values": {"mean_charges_e": {"La": 1.78, "Mn": 1.08, "Zr": 2.14, "N": -1.79}, "charges_of_unlike_sites_e": {"N1": -1.85, "N2": -1.74, "N3": -1.78}, "mean_basin_volumes_Å3": {"La": 18.3, "Mn": 9.5, "Zr": 11.5, "N": 13.5}}, "structure": {"cell": {"a": 3.311, "b": 11.245, "c": 11.273}, "sites": [["La", "4c", 0, 0.1017, 0.25], ["Mn", "4c", 0, 0.8349, 0.25], ["Zr", "8f", 0, 0.3693, 0.0465], ["N", "4a", 0, 0, 0], ["N", "4c", 0, 0.4325, 0.25], ["N", "8f", 0, 0.2675, 0.6116]], "relaxed_in": "r²SCAN", "starting_structure": "a calculated one from the Alexandria database"}, "ground_state": {"method": "r²SCAN", "program": "our DFT code", "energy_above_hull_meV_per_atom": 24, "magnetic_order": "antiferromagnetic"}, "notes_on_the_results": {"notes": ["The remaining notes are on the crystal's structure and ground state.", "In its magnetic order, a distortion shifts atoms by up to 0.02 Å, which is averaged out in the structure that is given."]}, "run_times": {"this_property": ["Our DFT code, r²SCAN single point with Bader charges (32 atoms, 320 k-points, spin-polarised): 1.9 min on 16 vCPUs (AMD EPYC)."]}}